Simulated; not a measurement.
{"formula": "K3AgSe2", "space_group": "R-3c", "property": "electric field gradients and quadrupole couplings", "method": {"name": "r²SCAN+rVV10", "program": "dft", "known_error": "In our tests on 74 crystals, 83 quadrupole couplings of various elements lay typically 10% from the measured ones, and within 25% four times in five, though small ones can be far off."}, "notes": ["The gradients are for atoms at rest. Vzz is the tensor's principal value of largest size. A coupling is the size of eQVzz/h, for the isotope's tabulated quadrupole moment Q (Stone, IAEA, INDC(NDS)-0833, 2021).", "The remaining notes are on the crystal's structure and ground state.", "r²SCAN+rVV10 puts Cu's and Ag's filled d levels too high, so such a compound's gap is typically 0.6 to 1.1 eV too narrow, and can close."], "values": {"sites": {"K": {"Vzz_1e21_V_per_m2": 1.49, "asymmetry": 0.34, "Vzz_axis": "at 57° to its shortest bond (to Se)", "isotope": "39K", "quadrupole_coupling_size_MHz": 2.17, "highest_NQR_line_MHz": 1.11}, "Ag": {"Vzz_1e21_V_per_m2": -23.6, "asymmetry": 0.0}, "Se": {"Vzz_1e21_V_per_m2": 16.2, "asymmetry": 0.0}}}, "structure": {"cell": {"a": 8.773, "c": 18.545}, "sites": [["K", "18e", 0.2819, 0, 0.25], ["Ag", "6b", 0, 0, 0], ["Se", "12c", 0, 0, 0.1321]], "relaxed_in": "r²SCAN+rVV10", "starting_structure": "a calculated one, made by putting other elements into a structure from the Materials Project or the Crystallography Open Database and relaxing it with the learned potential PET-OMat"}, "ground_state": {"method": "r²SCAN+rVV10", "program": "dft", "energy_above_hull_meV_per_atom": 7, "magnetic_order": "none"}, "run_times": {"this_property": ["r²SCAN+rVV10 single point with electric field gradients (12 atoms, 98 k-points): 25 s on 4 vCPUs (Intel Xeon)."]}}